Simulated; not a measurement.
{"formula": "Ti6AuAl5", "space_group": "P2/m", "property": "magnetic moments under pressure", "method": {"name": "r²SCAN, from cells of slightly less and more volume with the shape and atoms relaxed, at 0 K", "program": "dft", "known_error": "In our tests of r²SCAN on three strongly magnetic metals, the net moment's fall with pressure was within 12% of the measured one in two of them, but three times too small in YFe₂, and in 29 crystals whose d ln m/d ln V was 1 or more, another meta-GGA found no magnetic order in half, and typically differed by a factor of two in the rest."}, "notes": ["The values leave out spin–orbit coupling.", "The remaining notes are on the crystal's structure and ground state.", "r²SCAN can give a metal moments that are too large, or that the real one lacks, and can choose the wrong order."], "values": {"log_moment_slope_with_log_volume": 1.58, "hydrostatic_bulk_modulus_GPa": 121}, "structure": {"cell": {"a": 5.021, "b": 5.565, "c": 6.972, "beta": 92.95}, "sites": [["Ti", "2i", 0, 0.2513, 0], ["Ti", "4o", 0.3254, 0.2481, 0.3377], ["Au", "1d", 0.5, 0, 0], ["Al", "1e", 0.5, 0.5, 0], ["Al", "2m", 0.1733, 0, 0.6727], ["Al", "2n", 0.1685, 0.5, 0.6673]], "relaxed_in": "r²SCAN", "starting_structure": "a guess, made by putting other elements into another crystal's structure, and relaxing or resizing it with learned potentials"}, "ground_state": {"method": "r²SCAN", "program": "dft", "energy_above_hull_meV_per_atom": 0, "magnetic_order": "antiferromagnetic"}, "notes_on_the_results": {"notes": ["With 2% less and more volume (steps of 0.02 in ln V), and the shape and atoms relaxed, in the same magnetic order, the pressure changes by +2.53 and −2.33 GPa, which is a bulk modulus of 121 GPa. Each 1% of volume changes a by 0.32%, b by 0.35% and c by 0.33%, and the angles too.", "The integral of the spin density's size, which is 0.47 μB per atom, changes by −3.20% when squeezed and by +3.12% when stretched, so d ln m/d ln V is 1.58."]}, "run_times": {"this_property": ["r²SCAN relaxation in a fixed cell, 7 runs (24 atoms, 245 k-points, spin-polarised): from 56 s (1 step) to 2.2 min (2 steps) on 16 vCPUs (AMD EPYC), summing to 11 min."]}}